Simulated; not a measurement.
{"material": "amorphous SiO₂/largely crystalline HfO₂ with an oxide layer of 50% Ca and 50% V", "family": "dipole layers between amorphous silica and largely crystalline hafnia", "design": {"dopant": "V", "codopant": "Ca", "share": 50}, "added_cations_1e14_per_cm2": {"Ca": 3.63, "V": 3.63}, "method": "Learned potentials made this structure. NEP89 quenched the two films, and PET-MAD relaxed them, and then, with every mass set to 25 u, melted the middle of the stack at 5000 K, held it at 3200 K for 4.5 ps, cooled it to 1400 K in 9 ps and then to 100 K, and relaxed it. r²SCAN at 500 eV (PAW, Γ point, dipole correction) then relaxed it for up to 12 steps, towards 0.12 eV/Å. Atoms tagged 0 stayed where the potentials put them, and those tagged 2 moved as one body. The undoped stacks' and crystalline oxides' values were calculated beforehand in the DFT code, with the same PAW files. A threshold shift is the vacuum step of a blank, which is the same stack with a layer of HfO₂, less this stack's.", "check_against_measurements": "This method missed its check: for six elements, differences between mean shifts were 0.32 V off, where 0.25 was allowed and predicting no change gives 0.44. That supports a large change's direction, and not its size. The other quantities are unchecked. No measured shift was compared for Ca. No measured shift was compared for V.", "limits": "There is no silicon channel, gate metal or fixed charge, and the layer was put at the interface by hand. The potentials have no explicit long-range electrostatics. PET-MAD's energies favour large dipoles more than r²SCAN's do, so it probably exaggerates differences between layers. The slab's free faces can set its gap. The melt's height is fixed by an assumed volume for each oxide, which the added thickness mostly repeats.", "note": "This is one small glass. Its step scatters from glass to glass by 0.6 to 1.2 V, depending on the layer, so only the mean of many is a prediction. A state's shares are as the DFT code divides it among the atoms, and another division would give other shares.", "zero_of_the_shifts": "The blank only adds HfO₂ to HfO₂, which should shift nothing, yet its vacuum step lies 0.26 ± 0.05 V from that of the stack with no layer, for an unknown cause. So the zero of these shifts is unsure by about that much, and those from the blank were mostly more negative than the measured ones.", "threshold_shift_of_all_cells_V": {"mean": -0.454, "standard_error": 0.074, "cells": 126, "mean_from_the_stack_with_no_layer": -0.197}, "r2SCAN": {"vacuum_step_hafnia_less_silica_eV": -3.265, "slab_gap_eV": 1.382, "highest_filled_state_shares": {"O": 0.95, "Si": 0.05, "Hf": 0.0, "V": 0.0, "Ca": 0.0}, "lowest_empty_state_shares": {"O": 0.28, "Si": 0.0, "Hf": 0.06, "V": 0.65, "Ca": 0.01}, "threshold_shift_V": 1.74, "largest_force_left_eV_per_angstrom": 0.449, "dopants": {"Ca": {"effective_coordination_number": 5.23, "oxygen_bond_angstrom": 2.387, "share_of_its_oxygens_on_Si": 0.3, "share_of_its_oxygens_on_Hf": 0.7}, "V": {"effective_coordination_number": 3.72, "oxygen_bond_angstrom": 1.7, "share_of_its_oxygens_on_Si": 0.2, "share_of_its_oxygens_on_Hf": 0.4}}, "Si_O_Si_bridges": 43, "oxygens_on_one_Si": 11, "O_O_bonds": 0}, "structure_from_the_learned_potentials": {"cell_angstrom": [10.5, 10.5, 29.0], "elements": "O Si Si O O O Si O O O O Si O Si Si O Si Si O O O Si Si O O O O O O O O O Si O O O Si Si O O O Si O O O O Si O Si O Si O O O O Si O O Si Si O O Si Si O O Si O Si O O O Hf O O Hf O O Hf O O O Hf Hf Hf O O Hf O O Hf O O Hf O O O Hf O O O O O O Hf Hf O O O O O O O O O O O Hf Hf O O O O O O Hf Hf O O Hf O O Hf Hf Hf O O O O Hf O Hf Hf Hf O O O O O V O V Ca O V V O O O O O Ca Ca O Ca O", "tags": "1101111001111010111110111011011110010100000000110000011001111100100100001221221122211221221112221111111221112112122212211121221222112222211112211111111111111111111111", "positions_angstrom": [[1.585, 2.48, 9.132], [2.227, 1.786, 16.023], [0.545, 3.571, 8.661], [0.814, 0.893, 10.956], [0.028, 4.443, 9.926], [0.203, 3.948, 13.348], [1.035, 9.744, 17.005], [4.433, 6.752, 5.074], [5.133, 9.379, 5.57], [8.831, 0.503, 10.665], [4.824, 5.437, 9.274], [9.697, 5.669, 10.581], [2.418, 0.025, 8.91], [8.955, 9.348, 6.711], [5.544, 10.105, 9.232], [5.259, 4.156, 5.13], [0.266, 8.413, 10.933], [10.052, 0.401, 11.771], [10.29, 9.33, 12.209], [0.093, 9.106, 15.837], [8.809, 5.296, 11.826], [8.358, 6.497, 7.964], [4.712, 1.638, 11.384], [9.929, 6.823, 17.105], [2.232, 0.157, 16.224], [4.256, 7.725, 7.512], [8.814, 6.393, 9.476], [0.264, 6.786, 11.216], [6.817, 6.023, 7.888], [5.074, 3.206, 11.583], [9.63, 8.7, 9.839], [3.166, 0.157, 18.753], [8.707, 9.957, 9.399], [9.848, 2.943, 7.687], [9.446, 10.3, 7.925], [5.606, 0.847, 10.316], [4.066, 5.213, 5.508], [2.02, 1.16, 9.94], [5.896, 3.523, 7.54], [5.955, 1.586, 5.615], [10.474, 4.151, 5.397], [6.244, 3.152, 5.994], [1.408, 8.662, 7.748], [2.59, 8.597, 5.507], [10.284, 9.016, 5.785], [8.441, 7.936, 7.284], [6.33, 4.261, 11.494], [5.842, 5.793, 11.795], [6.064, 0.06, 6.228], [7.864, 3.404, 5.808], [1.165, 8.214, 6.215], [2.559, 4.74, 5.06], [1.379, 4.453, 7.564], [7.12, 9.553, 9.283], [3.188, 1.589, 10.971], [1.242, 4.994, 6.012], [0.971, 6.608, 6.043], [2.728, 7.02, 9.189], [10.298, 2.527, 14.062], [2.567, 8.805, 9.08], [4.302, 9.12, 9.554], [6.899, 4.17, 9.958], [9.262, 3.897, 6.472], [3.867, 6.323, 8.301], [5.663, 6.951, 14.294], [5.434, 0.229, 7.728], [4.122, 8.143, 5.913], [1.756, 8.785, 10.546], [6.134, 4.733, 8.602], [9.126, 5.378, 7.114], [7.634, 10.082, 6.071], [3.843, 5.244, 7.107], [2.036, 1.788, 19.437], [5.529, 7.622, 22.123], [5.528, 10.345, 21.929], [8.696, 4.742, 13.754], [9.028, 7.621, 22.121], [7.28, 5.135, 23.884], [9.285, 4.171, 20.082], [8.298, 0.781, 17.755], [9.031, 10.345, 21.93], [0.278, 2.694, 23.934], [9.028, 3.842, 23.511], [6.978, 5.066, 16.986], [9.165, 0.195, 19.493], [3.778, 5.136, 23.884], [9.027, 2.371, 22.121], [3.929, 3.704, 17.461], [3.778, 7.944, 23.936], [7.278, 2.694, 23.94], [8.799, 7.006, 18.855], [0.658, 3.562, 19.654], [7.422, 3.414, 20.298], [9.03, 9.091, 23.513], [0.279, 7.944, 23.936], [0.279, 10.386, 23.887], [9.33, 8.803, 19.392], [5.504, 3.459, 20.132], [8.638, 4.932, 18.43], [3.466, 6.153, 13.274], [0.073, 6.125, 20.096], [7.152, 3.075, 16.954], [7.234, 0.723, 20.236], [0.278, 5.136, 23.884], [2.029, 3.841, 23.511], [5.442, 7.031, 19.199], [5.091, 4.656, 16.147], [5.343, 2.249, 18.478], [7.278, 10.384, 23.886], [5.428, 4.942, 18.743], [3.528, 6.505, 20.198], [9.03, 5.095, 21.927], [3.276, 3.624, 19.591], [2.029, 10.344, 21.929], [5.529, 5.096, 21.928], [5.529, 2.371, 22.124], [2.596, 10.079, 13.277], [5.529, 3.842, 23.511], [7.278, 6.507, 22.411], [4.916, 0.99, 12.915], [3.956, 1.558, 20.467], [4.531, 7.6, 17.461], [2.029, 2.37, 22.122], [2.097, 2.461, 17.526], [3.779, 2.695, 23.937], [3.778, 1.255, 22.412], [5.31, 0.233, 19.695], [7.279, 7.943, 23.938], [2.028, 5.095, 21.928], [2.029, 9.091, 23.512], [2.637, 5.229, 17.664], [0.282, 1.14, 20.35], [0.278, 6.506, 22.41], [5.53, 9.092, 23.513], [0.277, 1.256, 22.411], [2.028, 7.622, 22.12], [3.778, 10.385, 23.888], [6.583, 1.003, 15.575], [8.948, 3.008, 14.789], [1.998, 5.206, 19.556], [0.387, 0.203, 18.112], [7.278, 1.256, 22.413], [3.778, 6.507, 22.41], [3.963, 9.469, 17.153], [4.688, 8.602, 12.453], [9.888, 1.303, 13.085], [4.752, 8.843, 19.775], [7.259, 6.698, 20.288], [5.707, 10.366, 17.738], [6.824, 1.393, 17.138], [1.017, 2.101, 15.049], [0.046, 7.322, 15.603], [3.797, 6.48, 15.657], [3.679, 2.431, 15.696], [4.145, 9.914, 13.494], [4.938, 6.868, 12.854], [1.589, 6.765, 15.296], [7.638, 5.418, 15.261], [7.104, 3.77, 12.849], [2.021, 8.606, 17.644], [7.066, 6.999, 17.807], [1.276, 5.889, 13.098], [2.392, 8.787, 19.956], [4.347, 9.422, 15.169], [5.75, 2.762, 14.42], [9.773, 6.621, 14.243]]}, "structure_after_r2SCAN": {"cell_angstrom": [10.5, 10.5, 29.0], "elements": "O Si Si O O O Si O O O O Si O Si Si O Si Si O O O Si Si O O O O O O O O O Si O O O Si Si O O O Si O O O O Si O Si O Si O O O O Si O O Si Si O O Si Si O O Si O Si O O O Hf O O Hf O O Hf O O O Hf Hf Hf O O Hf O O Hf O O Hf O O O Hf O O O O O O Hf Hf O O O O O O O O O O O Hf Hf O O O O O O Hf Hf O O Hf O O Hf Hf Hf O O O O Hf O Hf Hf Hf O O O O O V O V Ca O V V O O O O O Ca Ca O Ca O", "tags": "1101111001111010111110111011011110010100000000110000011001111100100100001221221122211221221112221111111221112112122212211121221222112222211112211111111111111111111111", "positions_angstrom": [[1.606, 2.516, 9.203], [2.069, 1.209, 16.015], [0.545, 3.571, 8.661], [0.723, 0.869, 10.909], [0.002, 4.422, 9.93], [0.067, 3.696, 13.523], [0.884, 9.193, 17.068], [4.433, 6.752, 5.074], [5.133, 9.379, 5.57], [8.754, 0.398, 10.649], [4.835, 5.456, 9.294], [9.674, 5.647, 10.572], [2.408, 0.031, 8.888], [8.955, 9.348, 6.711], [5.537, 10.049, 9.198], [5.259, 4.156, 5.13], [0.279, 8.366, 10.867], [9.994, 0.29, 11.713], [10.273, 9.236, 12.156], [-0.275, 8.629, 16.078], [8.964, 5.242, 11.935], [8.358, 6.497, 7.964], [4.668, 1.462, 11.376], [9.73, 6.182, 17.205], [1.945, -0.424, 16.121], [4.256, 7.725, 7.512], [8.729, 6.347, 9.513], [0.278, 6.749, 11.155], [6.817, 6.023, 7.888], [5.016, 3.026, 11.601], [9.633, 8.643, 9.78], [3.119, -0.449, 18.484], [8.675, 9.886, 9.359], [9.848, 2.943, 7.687], [9.446, 10.3, 7.925], [5.604, 0.786, 10.279], [4.066, 5.213, 5.508], [1.98, 1.13, 9.94], [5.896, 3.523, 7.54], [5.955, 1.586, 5.615], [10.474, 4.151, 5.397], [6.244, 3.152, 5.994], [1.408, 8.662, 7.748], [2.59, 8.597, 5.507], [10.284, 9.016, 5.785], [8.441, 7.936, 7.284], [6.303, 4.01, 11.481], [5.891, 5.479, 12.085], [6.064, 0.06, 6.228], [7.864, 3.404, 5.808], [1.165, 8.214, 6.215], [2.559, 4.74, 5.06], [1.379, 4.453, 7.564], [7.097, 9.461, 9.241], [3.126, 1.419, 11.06], [1.242, 4.994, 6.012], [0.971, 6.608, 6.043], [2.711, 7.006, 9.169], [10.184, 2.227, 14.137], [2.566, 8.796, 9.051], [4.28, 9.101, 9.554], [6.863, 4.116, 9.957], [9.262, 3.897, 6.472], [3.867, 6.323, 8.301], [5.284, 6.59, 14.554], [5.434, 0.229, 7.728], [4.122, 8.143, 5.913], [1.759, 8.786, 10.517], [6.134, 4.733, 8.602], [9.126, 5.378, 7.114], [7.634, 10.082, 6.071], [3.843, 5.244, 7.107], [1.632, 1.055, 19.386], [5.169, 6.9, 22.177], [5.168, 9.624, 21.984], [8.576, 4.435, 13.726], [8.668, 6.9, 22.176], [6.92, 4.414, 23.938], [9.052, 3.476, 20.08], [8.241, 0.305, 17.93], [8.671, 9.623, 21.984], [-0.082, 1.973, 23.988], [8.669, 3.121, 23.565], [6.714, 4.356, 16.943], [8.82, -0.503, 19.672], [3.418, 4.414, 23.939], [8.667, 1.649, 22.176], [3.804, 2.932, 17.552], [3.418, 7.222, 23.991], [6.918, 1.972, 23.994], [8.53, 6.3, 18.897], [0.42, 2.848, 19.6], [7.199, 2.749, 20.393], [8.67, 8.37, 23.567], [-0.081, 7.222, 23.99], [-0.08, 9.665, 23.941], [9.051, 8.123, 19.368], [5.317, 2.968, 20.237], [8.34, 4.19, 18.434], [3.273, 5.735, 13.255], [-0.293, 5.367, 20.15], [6.585, 2.271, 16.84], [6.922, 0.012, 20.318], [-0.082, 4.415, 23.939], [1.669, 3.12, 23.565], [5.19, 6.405, 19.124], [4.81, 4.107, 16.294], [5.032, 1.631, 18.803], [6.918, 9.663, 23.941], [5.21, 4.299, 18.779], [3.257, 5.856, 20.221], [8.67, 4.374, 21.981], [3.048, 2.908, 19.744], [1.67, 9.623, 21.984], [5.169, 4.374, 21.982], [5.169, 1.649, 22.178], [2.565, 9.877, 13.24], [5.169, 3.121, 23.566], [6.918, 5.785, 22.465], [4.962, 0.699, 12.845], [3.333, 0.504, 20.512], [4.34, 7.043, 17.372], [1.669, 1.649, 22.176], [1.887, 1.825, 17.535], [3.419, 1.973, 23.991], [3.418, 0.534, 22.467], [4.982, -0.353, 19.68], [6.919, 7.222, 23.992], [1.668, 4.374, 21.982], [1.669, 8.37, 23.566], [2.462, 4.494, 17.744], [-0.141, 0.546, 20.428], [-0.082, 5.784, 22.464], [5.17, 8.371, 23.567], [-0.083, 0.534, 22.466], [1.668, 6.901, 22.174], [3.419, 9.664, 23.942], [7.014, 0.119, 15.5], [8.804, 2.643, 14.858], [1.798, 4.453, 19.585], [0.41, -0.429, 18.345], [6.918, 0.535, 22.467], [3.418, 5.785, 22.464], [3.817, 8.906, 16.97], [4.574, 8.198, 12.518], [9.753, 1.12, 13.057], [4.574, 8.197, 19.746], [6.926, 6.029, 20.311], [5.602, 9.815, 17.668], [6.811, 0.56, 17.031], [0.914, 1.726, 15.067], [-0.244, 6.868, 15.734], [3.424, 5.74, 15.743], [3.573, 1.73, 15.797], [4.114, 9.658, 13.407], [4.774, 6.491, 13.02], [1.27, 6.338, 15.242], [7.216, 4.68, 15.161], [7.284, 3.323, 12.604], [1.877, 7.996, 17.538], [6.84, 6.279, 17.782], [1.082, 5.624, 12.991], [2.264, 8.157, 19.879], [4.367, 9.293, 15.085], [6.374, 2.047, 14.324], [9.333, 6.311, 14.445]]}, "run_times": ["melt and quench of 2 cells with the learned potential PET-MAD, 64 runs (166 atoms): 2,355 to 5,177 s each on 4 vCPUs (AMD EPYC, Intel Xeon).", "r²SCAN relaxation, 128 runs (166 atoms): 123 to 894 s each on 16 vCPUs (AMD EPYC, Intel Xeon).", "HSE06 single point, 4 runs (166 atoms): 862 to 1,132 s each on 16 vCPUs (Intel Xeon)."]}